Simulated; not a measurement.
{"formula": "LiYCu2P2", "space_group": "P-3m1", "property": "band gap", "method": {"name": "HSE06, without phonons or spin–orbit coupling", "program": "dft", "known_error": "In our tests HSE06 closed several narrow gaps, of up to 0.3 eV, and an optical one of 0.75 eV. A zero can also be false where the real crystal has a lower symmetry."}, "structure": {"cell": {"a": 3.964, "c": 6.599}, "sites": [["Li", "1a", 0, 0, 0], ["Y", "1b", 0, 0, 0.5], ["Cu", "2d", "1/3", "2/3", 0.1689], ["P", "2d", "1/3", "2/3", 0.7634]], "relaxed_in": "r²SCAN", "starting_structure": "a calculated one from the Materials Project"}, "values": {"band_gap_eV": 0.0}, "ground_state": {"method": "r²SCAN", "program": "dft", "energy_above_hull_meV_per_atom": 0, "band_gap_eV": 0.0, "magnetic_order": "none"}, "notes_on_the_results": {"notes": ["The valence and conduction bands overlap, by at least 0.41 eV."]}, "run_times": {"this_property": ["HSE06 single point with band energies (6 atoms, 196 k-points, bands at 2 k-points): 28 s on 16 vCPUs (AMD EPYC)."]}}